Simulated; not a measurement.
{"formula": "Mg3In4Bi", "space_group": "C2/m", "property": "electric field gradients and quadrupole couplings", "method": {"name": "r²SCAN", "program": "dft", "known_error": "In our tests on 74 crystals, 83 quadrupole couplings of various elements lay typically 10% from the measured ones, and within 25% four times in five, though small ones can be far off."}, "notes": ["The gradients are for atoms at rest. Vzz is the tensor's principal value of largest size. A coupling is the size of eQVzz/h, for the isotope's tabulated quadrupole moment Q (Stone, IAEA, INDC(NDS)-0833, 2021, and for Bi arXiv:2503.19488). A site's number counts its element's sites in the structure's order. The gradients are calculated with harder PAW data than usual, which can change the gradients at elements other than Bi by about a tenth.", "Spin–orbit coupling is left out, which can move the gradients at and beside In and Bi. In our tests it moved some heavy elements' by next to nothing, and Bi's in Bi₂Se₃ by over half."], "caution": "Some of these results are doubtful; see the notes after them.", "values": {"sites": {"Mg1": {"Vzz_1e21_V_per_m2": 0.3, "asymmetry": 0.36, "isotope": "25Mg", "quadrupole_coupling_size_MHz": 1.47, "highest_NQR_line_MHz": 0.429}, "Mg2": {"Vzz_1e21_V_per_m2": 0.29, "asymmetry": 0.34, "isotope": "25Mg", "quadrupole_coupling_size_MHz": 1.42, "highest_NQR_line_MHz": 0.416}, "In1": {"Vzz_1e21_V_per_m2": 3.38, "asymmetry": 0.93, "isotope": "115In", "quadrupole_coupling_size_MHz": 63.2, "highest_NQR_line_MHz": 9.76}, "In2": {"Vzz_1e21_V_per_m2": -5.04, "asymmetry": 0.57, "isotope": "115In", "quadrupole_coupling_size_MHz": 94.1, "highest_NQR_line_MHz": 15.3}, "Bi": {"Vzz_1e21_V_per_m2": -28.0, "asymmetry": 0.49, "Vzz_axis": "at 48° to its shortest bond (to Mg)", "isotope": "209Bi", "quadrupole_coupling_size_MHz": 285, "highest_NQR_line_MHz": 46.6}}}, "structure": {"cell": {"a": 21.524, "b": 3.363, "c": 5.445, "beta": 89.16}, "sites": [["Mg", "2a", 0, 0, 0], ["Mg", "4i", 0.1282, 0, 0.588], ["In", "4i", 0.2507, 0, 0.2516], ["In", "4i", 0.3757, 0, 0.9186], ["Bi", "2d", 0, 0.5, 0.5]], "relaxed_in": "r²SCAN", "starting_structure": "a calculated one from the Alexandria database"}, "ground_state": {"method": "r²SCAN", "program": "dft", "energy_above_hull_meV_per_atom": 93, "magnetic_order": "none"}, "notes_on_the_results": {"notes": ["At Bi, a coarser mesh of k-points changes the gradient by 13%.", "By Löwdin's projections, Bi's p orbital along the axis of Vzz holds 1.47 electrons, and the two across it 1.22 each on average. These counts move charge from anions to cations, so they compare only between sites with like neighbours, and to about 0.03 electron. In our tests such counts followed large changes of a gradient, but not always those of about 10%.", "At Mg1, Mg2, In1 and In2, a coarser mesh of k-points may change the gradient by up to a quarter, or by 0.04 × 10²¹ V/m² where it is small.", "Where the asymmetry is near 1, Vzz's sign and axis say little."]}, "run_times": {"this_property": ["r²SCAN single point with electric field gradients, 2 runs (8 atoms, 800 eV cutoff): 44 s (960 k-points) and 91 s (2,000 k-points) on 16 vCPUs (AMD EPYC).", "r²SCAN single point (8 atoms, 450 k-points): 12 s on 16 vCPUs (AMD EPYC).", "Together these used 39 vCPU-minutes."]}}